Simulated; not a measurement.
{"formula": "BaTiO3", "space_group": "P4mm", "property": "a dopant's or impurity's charge states, levels and formation energy", "of": {"defect": "Au on Ba's site"}, "series": ["Guests on Ba's site in BaTiO3 (P4mm)", "Au on Ba's site in different crystals"], "results": {"r²SCAN": {"method": {"name": "r²SCAN supercell at one k-point, searched from several starting structures in PBEsol, corrected for its size, and set against HSE06's band edges, with the energies of the states that are stable or nearly so from a larger supercell of 130 atoms", "program": "VASP 6.6.1 for the supercells and the alignment of the band edges, and our DFT code for the host's permittivities, gap in HSE06 and competing phases, with our own scripts for the search, the relaxations and the size correction", "known_error": "As it's run here, against 33 measured levels of 4d and 5d metals on a site (21 in Si or Ge), this method was 0.18 eV off on average, or 14% of the gap (35% at worst), and mostly too high, where guessing mid-gap is 26% off. Any that it didn't find in the gap (5) count as at its edge. That passed our mark. As it's run here, 23 levels of single acceptors were 0.20 eV from measured ones on average, or 48% of their mean depth, and mostly too deep. It gave no value for 1 more, which may be the harder ones. The tests of the method as it's run here weren't blind: the calculation, and our rules for which values count, were refined after results on those cases had been seen, though nothing was fitted to them. With earlier builds and no larger supercell, a blind test missed our pass mark on 15 acceptors, whose depths were 0.20 eV from measured ones on average (75% of the mean depth), and mostly too large. Formation energies were checked only for 8 interstitial 3d metals in Si, and were 0.43 eV (16%) from measured ones on average, and mostly too low.", "formation_energies": "They are VASP's, all lowered by 0.10 eV, which is our DFT code's difference from it on single points at a charge of +1, each with its own elements. That is because VASP's PAW files here are lighter. At a charge of −1 the shifted energy still lies about 0.26 eV below our DFT code's."}, "values": {"host_band_gap_in_HSE06_eV": 3.31, "stable_charges": [1, -1], "further_charges_may_be_stable": true, "transition_levels": [{"charges": "+1/-1", "above_valence_band_eV": 1.77, "below_conduction_band_eV": 1.54}], "formation_energy_with_fermi_level_at_valence_band_top_eV": {"+1": 0.83, "0": 3.03, "-1": 4.36}, "formation_energy_with_fermi_level_in_mid_gap_eV": 2.48, "growth_for_these_energies": {"favours_the_defect": "most", "chemical_potentials_from_elements_at_0_K_eV": {"Au": 0.0, "Ba": -5.78}, "in_equilibrium_with": ["elemental Au", "O₂ gas at 1000 K and 1 bar", "solid Ba₄Ti₁₃O₃₀ from the Materials Project"]}, "capture_of_a_carrier": {"charge_before": 0, "captures": "electron", "zero_phonon_line_eV": 1.98, "relaxation_energy_eV": 1.65, "mean_phonon_energy_meV": 42, "huang_rhys_factor": null, "classical_barrier_to_nonradiative_capture_eV": 0.02, "emission_peak_if_radiative_eV": null, "emission_width_at_300_K_eV": null}}, "bader_charges": {"method": "Bader's partition of r²SCAN's density in our DFT code, on VASP's structures and spins, in units of e. They are usually much smaller than formal charges.", "by_the_cell's_charge": {"+3": {"guest": 1.15, "atom_that_it_replaces": 1.57, "nearest_neighbours": [{"element": "O", "count": 4, "mean_charge": -1.14, "in_the_perfect_crystal": -1.3}]}, "+1": {"guest": 1.12, "atom_that_it_replaces": 1.57, "nearest_neighbours": [{"element": "O", "count": 4, "mean_charge": -1.15, "in_the_perfect_crystal": -1.3}]}, "−1": {"guest": 0.56, "atom_that_it_replaces": 1.57, "nearest_neighbours": [{"element": "O", "count": 10, "mean_charge": -1.25, "in_the_perfect_crystal": -1.29}]}}}, "second_code": {"method": "Our DFT code repeated the stable states in r²SCAN as single points on VASP's structures and spins, with its own PAW files and its own energies of the elements. It then searched each for a lower electronic state, with the spin free and the atoms held. The structures, the band edges, any change in a larger supercell and any hydrogen-like estimate are taken from the first calculation, so those aren't checked.", "levels_above_valence_band": {"(+1/−1)": {"VASP_eV": 1.77, "dft_eV": 1.9, "difference_as_percent_of_the_gap": 3.9}}, "formation_energy_from_the_elements_in_mid_gap": {"VASP_eV": 8.37, "dft_eV": 8.26, "difference_as_percent": -1.2}, "search_by_charge": {"+3": "It found no state more than 0.05 eV lower.", "+1": "It found no state more than 0.05 eV lower.", "−1": "It found no state more than 0.05 eV lower."}}, "g0w0": {"method": "Our DFT code ran G₀W₀ from r²SCAN, without spin–orbit coupling, on the host's own cell, with a k-mesh of 4×4×4, and on the defect's closed shells, with the supercell's 60 sites and one k-point. A closed shell's quasiparticle gives the level with the atoms held, and our own code corrects that for the cell's size, taking its charge as a point. VASP's energy of the relaxation that follows is added where an electron leaves, and subtracted where one arrives. A level that takes several electrons at once is the mean of its steps. These levels weren't converged in the cell's size or checked against measurements, and a d or f level can depend strongly on the functional from which G₀W₀ starts.", "host's_gap_eV": 3.32, "levels": {"(+1/−1)": {"r²SCAN's_level_as_percent_of_HSE06's_gap": 53, "no_value_in_G₀W₀": "Some of the charge went to a band."}}}}, "HSE06": {"method": {"name": "HSE06 supercell at one k-point, with the atoms relaxed from where r²SCAN left them after a search in PBEsol, and corrected for its size, with r²SCAN's changes of energy in a larger supercell of 130 atoms", "program": "Our DFT code, after the semilocal runs in VASP 6.6.1, with our own scripts for the search, the relaxations and the size correction", "known_error": "As it's run here, against 33 measured levels of 4d and 5d metals on a site (21 in Si or Ge), this method was 0.12 eV off on average, or 10% of the gap (32% at worst), and mostly too high, where guessing mid-gap is 26% off. Any that it didn't find in the gap (6) count as at its edge. That passed our mark. As it's run here, 22 levels of single acceptors were 0.12 eV from measured ones on average, or 29% of their mean depth. It gave no value for 2 more, which may be the harder ones. The tests of the method as it's run here weren't blind: the calculation, and our rules for which values count, were refined after results on those cases had been seen, though nothing was fitted to them."}, "values": {"host_band_gap_eV": 3.35, "stable_charges": [1, -1], "further_charges_may_be_stable": true, "transition_levels": [{"charges": "+1/-1", "above_valence_band_eV": 1.92, "below_conduction_band_eV": 1.43}]}}, "DD-RSH-CAM": {"method": {"name": "DD-RSH-CAM supercell at one k-point, with the atoms relaxed from where r²SCAN left them after a search in PBEsol, and corrected for its size, with r²SCAN's changes of energy in a larger supercell of 130 atoms", "program": "Our DFT code, after the semilocal runs in VASP 6.6.1, with our own scripts for the search, the relaxations and the size correction", "known_error": "As it's run here, against 31 measured levels of 4d and 5d metals on a site (21 in Si or Ge), this method was 0.17 eV off on average, or 13% of the gap (32% at worst), and mostly too high, where guessing mid-gap is 25% off. Any that it didn't find in the gap (6) count as at its edge. That passed our mark. It gave no value for 2 more. As it's run here, 20 levels of single acceptors were 0.53 eV from measured ones on average, or 122% of their mean depth, and mostly too deep. We count that as a miss. It gave no value for 4 more, which may be the harder ones. The tests of the method as it's run here weren't blind: the calculation, and our rules for which values count, were refined after results on those cases had been seen, though nothing was fitted to them."}, "values": {"host_band_gap_eV": 4.31, "stable_charges": [1, -1], "further_charges_may_be_stable": true, "transition_levels": [{"charges": "+1/-1", "above_valence_band_eV": 2.28, "below_conduction_band_eV": 2.03}]}}}, "formation_energy_from_the_elements_in_mid_gap": {"about": "The guest comes from its element at 0 K, and any atom that it replaces returns to its own, so no compound limits their chemical potentials. The Fermi level is in the middle of HSE06's gap, and each method has its own lowest charge there. The elements have r²SCAN's structures and magnetic orders in each method, but for weak moments and moves worth under 0.05 eV, and any change that r²SCAN found in a larger supercell is added in each. Unless it's noted otherwise, the r²SCAN and rev-vdW-DF2 values are VASP's, shifted by our DFT code's difference from it on single points in r²SCAN. The HSE06 value comes from the same code and supercells as its levels, with no dispersion forces. The rev-vdW-DF2 value comes from single points in VASP on r²SCAN's structures and spins, at each charge within 0.5 eV of the lowest in r²SCAN. HSE06's and rev-vdW-DF2's formation energies haven't been checked against measurements. The charge in mid-gap is +1 in r²SCAN, +1 in HSE06, −1 in rev-vdW-DF2.", "r²SCAN": {"program": "VASP, shifted towards our DFT code", "charge": 1, "energy_eV": 8.26}, "HSE06": {"program": "our DFT code", "charge": 1, "energy_eV": 7.93, "by_charge_with_fermi_level_at_valence_band_top_eV": {"+1": 6.25, "−1": 10.09}}, "rev-vdW-DF2": {"program": "VASP, shifted towards our DFT code", "charge": -1, "energy_eV": 8.29}, "agreement": {"on_the_sign": "they agree", "spread_eV": 0.36, "spread_as_percent_of_the_mean_size": 4}}, "explaining_quantities": {"about": "These are for the first supercell, and the charges that came out stable, except those whose energy is only an estimate. Each functional relaxes from the last one's structure, and stops once it's predicted to gain under 8 meV more (16 in r²SCAN, after its first step), so distances may be a few hundredths of an Å off its own minimum, or still the last one's. One k-point can split bonds that should be equal, by as much as 6% for a soft centre in a narrow gap, and so a splitting of that size doesn't show a real distortion. A guest's move off its site may be false too. Orbitals are Kohn–Sham ones at the supercell's one k-point, which misses the band edges, and count from that functional's own valence-band top with no correction for the cell's charge, so they aren't transition levels. The nearest atoms needn't all be bonded.", "host_band_edges_on_r²SCAN's_structure_with_the_mean_potentials_aligned": {"r²SCAN": {"valence_band_top_eV": 0.0, "conduction_band_bottom_eV": 2.18}, "HSE06": {"valence_band_top_eV": -0.72, "conduction_band_bottom_eV": 2.58}}, "r²SCAN": {"moments_and_shares": "within VASP's atomic spheres", "nearest_atoms_of_the_replaced_atom_Å": {"O": [2.8, 2.8, 2.81, 2.81, 2.81, 2.81, 2.81, 2.81, 2.91, 2.91, 2.92, 2.92]}, "by_charge": {"+3": {"is_settled": false, "nearest_atoms_Å": {"O": [2.0, 2.0, 2.02, 2.03, 3.2, 3.25, 3.3], "Ba": [2.94], "Ti": [2.99, 3.01, 3.03, 3.05]}, "guest_off_its_site_Å": 1.39, "largest_move_of_a_host_atom_Å": 1.34, "the_cell's_moment_μB": 0, "highest_filled_orbital": {"eV": -0.21, "percent_on_the_guest": 3}, "lowest_empty_orbital": {"eV": 2.33, "percent_on_the_guest": 47}}, "+1": {"nearest_atoms_Å": {"O": [2.0, 2.01, 2.01, 2.01, 3.25, 3.28, 3.28], "Ba": [2.94], "Ti": [3.01, 3.02, 3.03, 3.04]}, "guest_off_its_site_Å": 1.42, "largest_move_of_a_host_atom_Å": 0.26, "the_cell's_moment_μB": 0, "highest_filled_orbital": {"eV": -0.39, "percent_on_the_guest": 4}, "lowest_empty_orbital": {"eV": 2.21, "percent_on_the_guest": 48}}, "-1": {"nearest_atoms_Å": {"O": [2.59, 2.64, 2.66, 2.67, 2.81, 2.84, 2.85, 2.86, 3.13, 3.15, 3.17, 3.18]}, "guest_off_its_site_Å": 0.28, "largest_move_of_a_host_atom_Å": 0.11, "the_cell's_moment_μB": 0, "highest_filled_orbital": {"eV": 0.22, "percent_on_the_guest": 60}, "lowest_empty_orbital": {"eV": 2.63, "percent_on_the_guest": 0}}}}, "HSE06": {"moments_and_shares": "Hirshfeld's and Voronoi's, in our DFT code", "nearest_atoms_of_the_replaced_atom_Å": {"O": [2.78, 2.79, 2.79, 2.79, 2.81, 2.81, 2.82, 2.82, 2.93, 2.93, 2.93, 2.94]}, "by_charge": {"+3": {"is_settled": false, "nearest_atoms_Å": {"O": [1.98, 1.98, 2.0, 2.0, 3.26, 3.31, 3.38], "Ba": [2.94], "Ti": [2.99, 3.01, 3.03, 3.05]}, "guest_off_its_site_Å": 1.45, "largest_move_of_a_host_atom_Å": 1.35, "the_cell's_moment_μB": 0, "highest_filled_orbital": {"eV": -0.27, "percent_on_the_guest": 3}, "lowest_empty_orbital": {"eV": 3.81, "percent_on_the_guest": 2}}, "+1": {"nearest_atoms_Å": {"O": [1.98, 1.98, 1.98, 1.99, 3.31, 3.34, 3.34], "Ba": [2.94], "Ti": [3.01, 3.02, 3.03, 3.03]}, "guest_off_its_site_Å": 1.48, "the_cell's_moment_μB": 0, "highest_filled_orbital": {"eV": -0.44, "percent_on_the_guest": 2}, "lowest_empty_orbital": {"eV": 3.78, "percent_on_the_guest": 0}}, "-1": {"nearest_atoms_Å": {"O": [2.59, 2.64, 2.67, 2.68, 2.83, 2.85, 2.87, 2.89, 3.15, 3.17, 3.19, 3.21]}, "guest_off_its_site_Å": 0.28, "largest_move_of_a_host_atom_Å": 0.11, "the_cell's_moment_μB": 0, "highest_filled_orbital": {"eV": 0.04, "percent_on_the_guest": 40}, "lowest_empty_orbital": {"eV": 3.84, "percent_on_the_guest": 0}}}}, "DD-RSH-CAM": {"moments_and_shares": "Hirshfeld's and Voronoi's, in our DFT code", "nearest_atoms_of_the_replaced_atom_Å": {"O": [2.78, 2.79, 2.79, 2.79, 2.81, 2.81, 2.82, 2.82, 2.93, 2.93, 2.93, 2.94]}, "by_charge": {"+3": {"is_settled": false, "nearest_atoms_Å": {"O": [1.98, 1.98, 1.99, 2.0, 3.27, 3.33, 3.4], "Ba": [2.93], "Ti": [2.98, 3.0, 3.03, 3.05]}, "guest_off_its_site_Å": 1.46, "largest_move_of_a_host_atom_Å": 1.36, "the_cell's_moment_μB": 0, "highest_filled_orbital": {"eV": -0.34, "percent_on_the_guest": 3}, "lowest_empty_orbital": {"eV": 4.8, "percent_on_the_guest": 6}}, "+1": {"nearest_atoms_Å": {"O": [1.97, 1.98, 1.98, 1.98, 3.31, 3.35, 3.35], "Ba": [2.94], "Ti": [3.01, 3.02, 3.03, 3.03]}, "guest_off_its_site_Å": 1.49, "largest_move_of_a_host_atom_Å": 0.32, "the_cell's_moment_μB": 0, "highest_filled_orbital": {"eV": -0.44, "percent_on_the_guest": 1}, "lowest_empty_orbital": {"eV": 4.77, "percent_on_the_guest": 9}}, "-1": {"nearest_atoms_Å": {"O": [2.61, 2.68, 2.72, 2.77, 2.77, 2.82, 2.89, 2.92, 3.05, 3.09, 3.13, 3.16]}, "guest_off_its_site_Å": 0.21, "largest_move_of_a_host_atom_Å": 0.14, "the_cell's_moment_μB": 0, "highest_filled_orbital": {"eV": -0.08, "percent_on_the_guest": 30}, "lowest_empty_orbital": {"eV": 4.96, "percent_on_the_guest": 0}}}}}, "structure": {"host": {"relaxed_in": "r²SCAN", "relaxed_by": "our DFT code", "cell": {"a": 3.972, "c": 4.113}, "sites": [["Ba", "1a", 0, 0, 0], ["Ti", "1b", 0.5, 0.5, 0.4818], ["O", "1b", 0.5, 0.5, 0.0394], ["O", "2c", 0.5, 0, 0.5223]], "starting_structure": "a measured one from the Crystallography Open Database"}, "defect_in_r²SCAN": {"supercell_vectors_Å": [[-3.972, -7.944, -4.113], [3.972, -7.944, 4.113], [-7.944, 3.972, 4.113]], "the_16_nearest_atoms_from_the_guest_by_charge_Å": {"+3, not settled": [["O", -1.96, 0.0, -0.42], ["O", 0.0, 1.97, -0.37], ["O", 1.98, 0.01, -0.39], ["O", 0.01, -1.98, -0.43], ["Ba", 0.04, 0.02, -2.94], ["Ti", 2.05, -2.07, -0.7], ["Ti", 2.08, 2.07, -0.65], ["Ti", -2.07, -2.1, -0.71], ["Ti", -2.08, 2.12, -0.7], ["O", -1.99, -2.04, 1.46], ["O", 2.06, -2.0, 1.52], ["O", 2.05, 2.04, 1.58], ["O", -0.65, 0.88, 3.19], ["O", -2.17, 2.16, 1.45], ["O", 1.97, 1.99, -2.46], ["O", -1.92, -1.97, -2.53]], "+1": [["O", -1.96, 0.0, -0.39], ["O", 0.0, 1.97, -0.37], ["O", 0.0, -1.97, -0.39], ["O", 1.98, 0.0, -0.37], ["Ba", 0.02, 0.02, -2.94], ["Ti", 2.08, 2.08, -0.64], ["Ti", -2.08, -2.09, -0.68], ["Ti", 2.1, -2.08, -0.65], ["Ti", -2.1, 2.09, -0.66], ["O", -2.03, -2.03, 1.52], ["O", 2.03, -2.04, 1.56], ["O", -2.04, 2.04, 1.56], ["O", 2.05, 2.04, 1.55], ["O", 1.97, 1.97, -2.46], ["O", 1.97, -1.95, -2.48], ["O", -1.96, 1.96, -2.5]], "-1": [["O", -1.94, 0.02, -1.72], ["O", 0.05, -1.99, -1.74], ["O", 0.04, 2.02, -1.74], ["O", 2.04, 0.01, -1.73], ["O", -1.96, -1.98, 0.4], ["O", -1.96, 2.01, 0.4], ["O", 2.01, -1.97, 0.4], ["O", 2.01, 1.99, 0.4], ["O", -1.96, 0.02, 2.44], ["O", 0.04, -2.0, 2.44], ["O", 0.04, 2.02, 2.44], ["O", 2.04, 0.01, 2.44], ["Ti", 1.95, 1.97, -1.83], ["Ti", 1.96, -1.98, -1.84], ["Ti", -1.99, 1.99, -1.84], ["Ti", -2.0, -1.99, -1.83]]}}}, "notes": {"on all the methods": ["By its imaginary polar vibration the perfect crystal would distort at 0 K, and these numbers are for the undistorted form.", "Charges from +3 to −1 were calculated, in a supercell of 60 atoms whose images lie 9.8 Å apart. There, at one mean-value k-point, away from Γ, VASP relaxed 77 defect structures with PBEsol, and then, with r²SCAN, the best at each charge that the defect held. A relaxation stops, often at its first step in the second functional, once it is predicted to gain under 4 meV more in the first or 8 meV in the second (16 after its first step), and that gain is counted. One that runs out of steps may have up to 50 meV left. The size correction (after Kumagai and Oba) uses a static permittivity taken as 21 to over 200 by axis. In our DFT code's perturbation theory with r²SCAN a polar vibration is imaginary, at 130i cm⁻¹, so the crystal has no static permittivity of its own, and that vibration is taken as real and very soft. Of the structures in PBEsol, 40 began from random distortions, at charges of +3, +1, 0 and −1, and one of these came to no usable end. Where PBEsol left other forms near the best there, the lowest few were relaxed in r²SCAN too. Last, six in PBEsol began from the best structure of a nearby charge. That stage found no clearly lower state that is counted.", "Only the nearest neighbours are listed, so longer bonds may be left out.", "Every value leaves out spin–orbit coupling, which in r²SCAN hardly changes the host's gap. It is strong in the 5d shell of Au, so any level or spin that involves that shell is less sure.", "The host was relaxed with its symmetry kept. On a coarser k-mesh that both codes took, VASP's gap with the supercell's PAW files differs from our DFT code's in HSE06 by −0.095 eV (−2.9%), and in DD-RSH-CAM by −0.104 eV (−2.4%). The conduction-band bottom is set by our DFT code's gap, so depths below it from VASP's cells would change by as much against VASP's own.", "DD-RSH-CAM's share of exact exchange comes from the electronic permittivity in r²SCAN, and wasn't made self-consistent. Fitted to the screening in the random-phase approximation on r²SCAN's bands, its inverse range is 1.45 Å⁻¹.", "The search can still miss a lower structure. In 91 settled defects of a random sample, twelve further random starting structures at each charge that they held lowered the least energy at some Fermi level by over 0.1 eV in 11, in r²SCAN's first supercell. The median of those falls was 0.4 eV (17% of the gap), and the largest 1.9 eV. Counting unstable charges too, 27 of 424 states fell by over 0.1 eV. This record's values include no such further random structures.", "To scale any error here, 0.1 eV is 3% of this crystal's gap in HSE06. The tests and other runs of ours that the methods' notes cite mostly used earlier builds of the programs."], "on r²SCAN": ["Aligned by the mean electrostatic potential, HSE06's valence-band top lies 0.73 eV below r²SCAN's, and its conduction-band bottom 0.40 eV above r²SCAN's, whose gap is 2.18 eV with the supercell's settings. Unless it is said below, a deep level stays put while those edges move, so its depth changes by that edge's shift.", "With r²SCAN, VASP also relaxed the states that are stable or nearly so in a larger supercell, of 130 atoms whose images lie 12.6 Å apart, and corrected them likewise. That changed their energies by −0.04 eV at +3, −0.03 eV at +2, −0.07 eV at +1, −0.02 eV at 0 and −0.02 eV at −1. The results include those changes, while the structures and the relaxation that follows a capture are the first cell's. Any other charge takes the change of the nearest one that was repeated. Counting from the valence-band top, the first cell alone gave (+3/+1) at 0.27 eV; (+1/−1) at 1.74 eV. Not all of that is settled.", "The level (+1/−1) takes more than one electron at once (negative U), and there the charge 0 lies 0.44 eV higher.", "At a charge of +1, it has 4 O at 2.01 Å, where Ba had 12 O at 2.79 to 2.93 Å (of which 8 O are now 3.25 to 4.09 Å away), and lies 1.4 Å off the site. At a charge of +3, it has 4 O at 2.01 Å, where Ba had 12 O at 2.79 to 2.93 Å (of which 8 O are now 3.20 to 4.14 Å away), and lies 1.4 Å off the site, and one O atom has moved 1.3 Å off its site, and two O have formed a bond of 1.49 Å. At a charge of −1, it has 10 O at 2.59 to 3.15 Å, where Ba had 12 O at 2.79 to 2.93 Å (of which 2 O are now 3.18 Å away), and lies 0.3 Å off the site.", "At a charge of 0 the defect can capture an electron from the conduction-band bottom, which frees 1.98 eV. The atoms then move, by 9.9 amu^½ Å in mass-weighted distance, and give 1.65 eV to phonons, so the emission peaks at 0.33 eV. Of that relaxation, 0.31 eV is the correction for the cell's size, mostly for the ions' polarisation beyond it. The motion and its forces are only those within the cell. By the forces that set off that motion, the phonons' mean energy is 42 meV. That makes the band 0.62 eV wide at half its height in the cold, and 0.76 eV at 300 K. The two states' parabolas cross 0.02 eV up, which is the classical barrier to capture without light. Any error in HSE06's gap passes into these energies. This capture is at the level (0/−1), 1.33 eV above the valence-band top and 1.98 eV below the conduction-band bottom. That isn't among the levels above, since the state at a charge of 0 misses being stable by 0.44 eV where it comes nearest. In that state, with one unpaired electron and 43% of the atoms' spin on one Au, it has 4 O at 2.21 Å, where Ba had 12 O at 2.79 to 2.93 Å (of which 8 O are now 3.05 to 3.74 Å away), and lies 1.0 Å off the site. Stiff modes rule the phonons' mean energy, and far softer ones the atoms' motion, so that Huang–Rhys factor can't be trusted. This isn't the light of a transition within Au's own d or f shells, which wasn't calculated. By these energies so much of what the capture frees goes to phonons that it would hardly give light, so its peak and width are only for information. In our tests of an earlier version of this method in GaN, emission peaks were 0.15 to 0.9 eV too low, or 4 to 26% of its gap.", "Where Au has a partly filled d or f shell, its levels are less sure, since r²SCAN misplaces such a shell.", "At a charge of +3, some of the holes are in a bond between the host's own O atoms. In r²SCAN the lowest such bond that we found in the perfect crystal, calculated likewise, has its own level (+2/0) 0.19 eV above the valence-band top. The defect's state in r²SCAN lies only 0.14 eV lower than it would with such holes in such bonds far away, so they are taken as the host's, and that method counts no charge from +3 up. Whether a charge more positive than +1 is stable isn't known, since that turns on an energy that this method can't give.", "These numbers aren't settled, and are only for information. With the Fermi level at the valence-band top, the formation energy came out at 0.31 eV at a charge of +3 and 2.10 eV at +2. Counted from the valence-band top, the runs put the level (+3/+1) at 0.26 eV.", "O₂ is taken as no richer than at 1000 K and 1 bar, and all else is at 0 K.", "In such a compound of Ti, HSE06's gap may be too wide as well as too narrow, and the levels' depths err with it. The edges' error also passes into the formation energies of charged states, and of those with a shallow or localised carrier.", "The chemical potentials rest on energies at 0 K in r²SCAN, by our DFT code, of the elements, the host and any competing phases, each relaxed within its symmetry and searched for lower magnetic states in small cells. Those phases were picked from lists of known and predicted crystals by earlier calculations and learned potentials' estimates, so one may have been missed. Unmeasured cells that seem to be only the host with a little of the guest weren't counted."], "on HSE06": ["Our DFT code then relaxed the perfect cell and five of the defect's structures in HSE06, on the same lattice. The perfect cell's atoms moved by up to 0.03 Å, which gained 0.16 eV, and the defect's structures were given the same moves beforehand. The valence-band top and the gap of 3.35 eV are HSE06's by our DFT code for the crystal's own cell, whose atoms were relaxed likewise, but on a k-mesh and with its symmetry kept. That widened the gap by 0.04 eV.", "At a charge of +3, some of the holes are in a bond between the host's own O atoms. In HSE06 the lowest such bond that we found in the perfect crystal, calculated likewise, has its own level (+2/0) 0.46 eV above the valence-band top. The defect's state in HSE06 lies 0.07 eV higher than it would with such holes in such bonds far away, so they are taken as the host's, and that method counts no charge from +3 up. Whether a charge more positive than +1 is stable isn't known.", "At each structure's end our DFT code searched for a lower electronic state, with the net spin free. The atoms were held in that search, so it can miss a state that is lower only once they have moved. For the states that count it found none more than 0.03 eV lower.", "With r²SCAN, VASP also relaxed the states that are stable or nearly so in a larger supercell, of 130 atoms whose images lie 12.6 Å apart, and corrected them likewise. That changed their energies by −0.04 eV at +3, −0.03 eV at +2, −0.07 eV at +1, −0.02 eV at 0 and −0.02 eV at −1. HSE06 wasn't run in that cell, and its energies at those charges are given the same changes. Any other charge takes the change of the nearest one that was repeated.", "As the Fermi level rises through the gap, the defect's charge seems to go from +3 to +1, then −1. (+3/+1) isn't settled, and came out 0.43 eV above the valence-band top and 2.92 eV below the conduction-band bottom. It takes more than one electron at once (negative U), and there the charge +2 lies 1.88 eV higher. (+1/−1) lies 1.92 eV above the valence-band top and 1.43 eV below the conduction-band bottom. It takes more than one electron at once (negative U), and there the charge 0 lies 0.53 eV higher.", "Counting from the valence-band top, the study from r²SCAN's energies, in HSE06's gap of 3.31 eV on r²SCAN's structure, has (+3/+1) at 0.26 eV; (+1/−1) at 1.77 eV. Not all of that study's levels are settled.", "At a charge of +1, it has 4 O at 1.98 Å, where Ba had 12 O at 2.78 to 2.94 Å (of which 8 O are now 3.31 to 4.16 Å away), and lies 1.5 Å off the site. At a charge of +3, it has 4 O at 1.99 Å, where Ba had 12 O at 2.78 to 2.94 Å (of which 8 O are now 3.26 to 4.21 Å away), and lies 1.4 Å off the site, and one O atom has moved 1.3 Å off its site, and two O have formed a bond of 1.45 Å. At a charge of −1, it has 9 O at 2.59 to 3.15 Å, where Ba had 12 O at 2.78 to 2.94 Å (of which 3 O are now 3.17 to 3.21 Å away), and lies 0.3 Å off the site.", "The defect's own relaxation in HSE06 gained 0.11 eV at +3, 0.11 eV at +2, 0.06 eV at +1, 0.06 eV at 0 and 0.04 eV at −1.", "Where Au has a partly filled d or f shell, its levels are less sure, since its starting structures and spins come from semilocal functionals, and a hybrid too can misplace such a shell.", "In such a compound of Ti, HSE06's gap may be too wide as well as too narrow, and the levels' depths err with it."], "on DD-RSH-CAM": ["Our DFT code then relaxed the perfect cell and five of the defect's structures in DD-RSH-CAM, on the same lattice. The perfect cell's atoms moved by up to 0.04 Å, which gained 0.24 eV, and the defect's structures were given the same moves beforehand. The valence-band top and the gap of 4.31 eV are DD-RSH-CAM's by our DFT code for the crystal's own cell, whose atoms were relaxed likewise, but on a k-mesh and with its symmetry kept. That widened the gap by 0.05 eV. DD-RSH-CAM's share of exact exchange falls from 100% at short range to 18% at long range, which is the inverse of the crystal's electronic permittivity, and is half way between at 0.3 Å. Where a band edge is made of d levels whose shell isn't full, DD-RSH-CAM's gap can be far too wide: by 1 to 3 eV in the monoxides from MnO to NiO (Liu et al., 2020, J. Phys.: Condens. Matter 32, 015502). In our tests it is 0.7 eV too wide in TiO₂, whose shell is empty, and in LiCoO₂, whose cobalt has no moment, it is 6.5 eV where HSE06 gives 4.2.", "At a charge of +3, some of the holes are in a bond between the host's own O atoms. In DD-RSH-CAM the lowest such bond that we found in the perfect crystal, calculated likewise, has its own level (+2/0) 1.06 eV above the valence-band top. The defect's state in DD-RSH-CAM lies 0.07 eV higher than it would with such holes in such bonds far away, so they are taken as the host's, and that method counts no charge from +3 up. Whether a charge more positive than +1 is stable isn't known.", "At each structure's end our DFT code searched for a lower electronic state, with the net spin free. The atoms were held in that search, so it can miss a state that is lower only once they have moved. For the states that count it found none more than 0.03 eV lower.", "With r²SCAN, VASP also relaxed the states that are stable or nearly so in a larger supercell, of 130 atoms whose images lie 12.6 Å apart, and corrected them likewise. That changed their energies by −0.04 eV at +3, −0.03 eV at +2, −0.07 eV at +1, −0.02 eV at 0 and −0.02 eV at −1. DD-RSH-CAM wasn't run in that cell, and its energies at those charges are given the same changes. Any other charge takes the change of the nearest one that was repeated.", "As the Fermi level rises through the gap, the defect's charge seems to go from +3 to +1, then −1. (+3/+1) isn't settled, and came out 1.02 eV above the valence-band top and 3.29 eV below the conduction-band bottom. It takes more than one electron at once (negative U), and there the charge +2 lies 1.75 eV higher. (+1/−1) lies 2.28 eV above the valence-band top and 2.03 eV below the conduction-band bottom. It takes more than one electron at once (negative U), and there the charge 0 lies 0.54 eV higher.", "Counting from the valence-band top, the study from r²SCAN's energies, in HSE06's gap of 3.3 eV, has (+3/+1) at 0.26 eV; (+1/−1) at 1.77 eV. That puts (+3/+1) 3.05 eV and (+1/−1) 1.54 eV below HSE06's conduction-band bottom. Not all of that study's levels are settled.", "At a charge of +1, it has 4 O at 1.98 Å, where Ba had 12 O at 2.77 to 2.95 Å (of which 8 O are now 3.31 to 4.17 Å away), and lies 1.5 Å off the site. At a charge of +3, it has 4 O at 1.98 Å, where Ba had 12 O at 2.77 to 2.95 Å (of which 8 O are now 3.27 to 4.21 Å away), and lies 1.5 Å off the site, and one O atom has moved 1.4 Å off its site, and two O have formed a bond of 1.44 Å. At a charge of −1, it has 12 O at 2.61 to 3.16 Å, where Ba had 12 O at 2.77 to 2.95 Å.", "The defect's own relaxation in DD-RSH-CAM gained 0.20 eV at +3, 0.17 eV at +2, 0.09 eV at +1, 0.07 eV at 0 and 0.07 eV at −1.", "Where Au has a partly filled d or f shell, its levels are less sure, since its starting structures and spins come from semilocal functionals, and a hybrid too can misplace such a shell.", "No charge more positive than +3 was calculated, though it may reach one, so a level may be missing, and the formation energy too high."]}, "run_times": ["HSE06 single point, with a search for lower states, in our DFT code (60 atoms): 219 s on 8 vCPUs (AMD EPYC).", "HSE06 relaxation, with a search for lower states, in our DFT code, 6 runs (60 atoms): 163 to 1,093 s each on 8 vCPUs (AMD EPYC, Intel Xeon).", "HSE06 band edges of the host in our DFT code (5 atoms): 8 s on 16 vCPUs (AMD EPYC).", "HSE06 relaxation of the host's own cell in our DFT code (5 atoms): 14 s on 8 vCPUs (AMD EPYC).", "HSE06 band edges of the host in our DFT code (5 atoms): 40 s on 8 vCPUs (Intel Xeon).", "DD-RSH-CAM single point, with a search for lower states, in our DFT code (60 atoms): 339 s on 8 vCPUs (AMD EPYC).", "DD-RSH-CAM relaxation, with a search for lower states, in our DFT code, 6 runs (60 atoms): 299 to 2,462 s each on 8 vCPUs (AMD EPYC, Intel Xeon).", "DD-RSH-CAM band edges of the host in our DFT code (5 atoms): 9 s on 16 vCPUs (AMD EPYC).", "DD-RSH-CAM relaxation of the host's own cell in our DFT code (5 atoms): 21 s on 8 vCPUs (AMD EPYC).", "DD-RSH-CAM band edges of the host in our DFT code (5 atoms): 21 s on 8 vCPUs (AMD EPYC).", "HSE06 single point of a reference in our DFT code, 2 runs (1 atoms): 15 to 19 s each on 8 vCPUs (AMD EPYC).", "r²SCAN single point, with a search for lower states, in our DFT code, 4 runs (60 atoms): 29 to 108 s each on 8 vCPUs (AMD EPYC, Intel Xeon).", "r²SCAN single point of a reference in our DFT code, 2 runs (1 atoms): 2 to 7 s each on 8 vCPUs (AMD EPYC, Intel Xeon).", "G₀W₀ of the host in our DFT code (5 atoms): 9 s on 16 vCPUs (AMD EPYC).", "G₀W₀ of a doped supercell in our DFT code, 2 runs (60 atoms): 80 to 81 s each on 16 vCPUs (Intel Xeon)."]}